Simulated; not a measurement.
{"formula": "CrCoSi", "space_group": "Pnma", "property": "magnetic ordering temperature, exchange couplings and magnons", "method": {"name": "r²SCAN linear response, with a classical Monte Carlo", "program": "The DFT code and UppASD 6.0.2"}, "notes": ["The spins are turned slightly, with all the electrons free to relax, and the energy is mapped on E = −Σ J e·e over pairs of unit vectors, so a positive J favours parallel spins.", "The magnons are from linear spin-wave theory without anisotropy.", "The Curie–Weiss temperature is much rougher than an ordering temperature, and can have the wrong sign where couplings compete.", "A coupling's neighbours are the number of such pairs that an atom of its first site has, on average.", "The remaining notes are on the crystal's structure and ground state.", "In an intermetallic compound, boride, carbide or silicide of a transition metal, the gap in r²SCAN can be too wide as well as too narrow.", "r²SCAN can choose the wrong magnetic order, or give one to a crystal that really has none."], "caution": "Some of these results are doubtful; see the notes after them.", "structure": {"cell": {"a": 5.824, "b": 3.673, "c": 6.71}, "sites": [["Cr", "4c", 0.0205, 0.25, 0.1838], ["Co", "4c", 0.1485, 0.25, 0.5598], ["Si", "4c", 0.2716, 0.25, 0.8769]], "relaxed_in": "r²SCAN", "starting_structure": "a calculated one from the Materials Project"}, "values": {"neel_temperature_K": 706, "mean_field_temperature_K": 1100, "curie_weiss_temperature_K": -1120, "model_keeps_the_order": true, "magnon_bandwidth_meV": 287, "fastest_magnon_speed_km_per_s": 65, "slowest_magnon_speed_km_per_s": 17, "mean_spins_with_what_they_induce_μB": {"Cr": 2.79, "Co": 0.26}, "chief_couplings": [{"pair": "Cr–Co", "distance_Å": 2.63, "neighbours": 1, "spins": "opposed", "J_meV": 0.8}, {"pair": "Cr–Co", "distance_Å": 2.71, "neighbours": 1, "spins": "parallel", "J_meV": 21.3}, {"pair": "Cr–Co", "distance_Å": 2.71, "neighbours": 2, "spins": "parallel", "J_meV": 4.2}, {"pair": "Cr–Co", "distance_Å": 2.79, "neighbours": 2, "spins": "opposed", "J_meV": -4.8}, {"pair": "Co–Co", "distance_Å": 2.65, "neighbours": 2, "spins": "opposed", "J_meV": 0.0}, {"pair": "Cr–Cr", "distance_Å": 3.04, "neighbours": 2, "spins": "opposed", "J_meV": -53.0}, {"pair": "Cr–Cr", "distance_Å": 3.08, "neighbours": 2, "spins": "opposed", "J_meV": -62.7}, {"pair": "Cr–Cr", "distance_Å": 3.67, "neighbours": 2, "spins": "parallel", "J_meV": 5.7}, {"pair": "Cr–Cr", "distance_Å": 4.63, "neighbours": 2, "spins": "opposed", "J_meV": -25.6}, {"pair": "Cr–Cr", "distance_Å": 6.04, "neighbours": 2, "spins": "opposed", "J_meV": 5.8}]}, "ground_state": {"method": "r²SCAN", "program": "dft", "energy_above_hull_meV_per_atom": 0, "magnetic_order": "antiferromagnetic"}, "notes_on_the_results": {"notes": ["In this calculation it is an insulator, with a gap of 0.39 eV. That is judged on a k-mesh, between whose points so narrow a gap may close.", "All of one atom's couplings add up to: Cr +310, Co +25.7 meV. In such a sum each counts as positive where it favours this order. The model fades them out between 7 and 14 Å, and each sum is of the faded ones, though the chief couplings are given whole. In the model, parallel spins lie 150 meV per spin above this order, with the structure held.", "In the model this order is stable against every small turn, so no spiral, canting or other order lies lower.", "In one direction its order has next to no stiffness, since its layers or chains are hardly coupled or since couplings cancel, and a lone layer or chain of such spins never quite orders. So the Monte Carlo's figure is only an estimate: the temperature at which the order spreads across the finite sample that was simulated, or across one of its layers. Whether and where the real crystal orders would depend on its anisotropy and on quantum fluctuations, which are left out.", "The response is on a k-mesh of 250 points, with a smearing of 0.05 eV.", "With the same couplings, quantum spins that all had one S would have mean-field and Curie–Weiss temperatures (S + 1)/S times as large as these classical ones. But the model's moments differ in size, and if the real spins do too, no such factor holds.", "For Cr, Mn, Fe and Ni, r²SCAN's couplings are usually too strong (judging by Alaei et al., arXiv:2504.15764). Classical spins order too low, which partly hides that in the temperature."]}, "run_times": {"this_property": ["r²SCAN single point (12 atoms, 108 k-points, spin-polarised, light settings): 52 s on 4 vCPUs (AMD EPYC).", "r²SCAN single point with exchange couplings (12 atoms, 250 k-points, spin-polarised): 4.4 min on 16 vCPUs (Intel Xeon).", "UppASD, classical Heisenberg Monte Carlo temperature scan with the model's ground state and spin waves (8 spins and 2,584 couplings per cell, supercells of some thousands of spins): 5.1 min on 2 vCPUs (AMD EPYC).", "Together these used 84 vCPU-minutes."]}}